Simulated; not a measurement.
{"formula": "Ag2ZnSiTe4", "space_group": "I-4", "property": "surface energy and band edges", "of": {"face": "(0 0 1)", "terminations": ["Ag (out of AgZn), with 2 Te at 1.50 Å beneath it as cut", "Zn (out of AgZn), with 2 Te at 1.50 Å beneath it as cut"]}, "method": {"name": "r²SCAN+rVV10 on a slab", "program": "dft"}, "notes": ["The cut shares one plane's atoms unevenly between the two sides, and a face that ends in a whole plane can have very different values.", "The cut breaks 5.0 Ag–Te (2.75 Å) and 5.0 Zn–Te (2.63 Å) bonds per nm², for the two new faces together.", "The slab's two sides differ, so its energy and stress are their means, and any pair of numbers is in the order of the terminations.", "The slab is bare and stoichiometric. A learned potential (PET-OMat) chose its cut.", "The values leave out spin–orbit coupling.", "The remaining notes are on the crystal's structure and ground state.", "r²SCAN+rVV10 puts Cu's and Ag's filled d levels too high, so such a compound's gap is typically 0.6 to 1.1 eV too narrow, and can close.", "With spin–orbit coupling a gap in r²SCAN+rVV10 is usually too narrow, so it needn't be nearer the real one than the gap without."], "caution": "Some of these results are doubtful; see the notes after them.", "values": {"mean_surface_energy_J_per_m2": null, "ionisation_energy_eV": null, "electron_affinity_eV": null}, "structure": {"cell": {"a": 6.303, "c": 11.816}, "sites": [["Ag", "2a", 0, 0, 0], ["Ag", "2c", 0, 0.5, 0.25], ["Zn", "2b", 0, 0, 0.5], ["Si", "2d", 0, 0.5, 0.75], ["Te", "8g", 0.2243, 0.2593, 0.6269]], "relaxed_in": "r²SCAN+rVV10", "starting_structure": "a calculated one, made by putting other elements into a structure from the Materials Project or the Crystallography Open Database and relaxing it with the learned potential PET-OMat", "slab": {"atoms": 32, "thickness_A": 23.6, "surface_cell": {"a": 6.3, "b": 6.3, "gamma": 90.0}}}, "ground_state": {"method": "r²SCAN+rVV10", "program": "dft", "energy_above_hull_meV_per_atom": 1, "magnetic_order": "none"}, "notes_on_the_results": {"notes": ["As cut, the slab has an electric field inside, from a polar cut or from charge that passes between its sides, and it wasn't relaxed. Another termination of this face needn't have one. Such a field tilts a slab's levels, and makes its energy depend on its thickness. So its figures are unreliable, and none is given as a value."], "on_the_method": {"known_error": "None applies, since it gives no value."}}, "run_times": {"this_property": ["The learned potential PET-OMat, first guess at the structure, which DFT may not use (8 atoms): 7 s on 4 vCPUs (Intel Xeon).", "The learned potential PET-OMat, screening and relaxations of candidate slabs, 5 runs (at most 128 atoms): from 52 s (1 face) to 8.8 min (14 faces) on 16 vCPUs, summing to 13 min.", "r²SCAN+rVV10 single point, 28 runs: from 16 s (16 atoms, 30 k-points) to 8.1 min (64 atoms, 40 k-points, cell with vacuum) on 16 vCPUs, summing to 56 min.", "r²SCAN+rVV10 single point, 10 runs: from 10 s (8 atoms, 54 k-points) to 3.5 min (8 atoms, 891 k-points) on 4 vCPUs, summing to 6.5 min.", "r²SCAN+rVV10 relaxation in a fixed cell, 4 runs (cell with vacuum): from 53 s (40 atoms, 6 k-points, 8 steps) to 2.5 min (80 atoms, 4 k-points, 7 steps) on 16 vCPUs (AMD EPYC), summing to 5.8 min.", "r²SCAN+rVV10 single point with band energies, 2 runs (cell with vacuum): 1.7 min (40 atoms, 9 k-points, bands at 20 k-points) and 7.1 min (80 atoms, 6 k-points, bands at 14 k-points) on 16 vCPUs (AMD EPYC).", "r²SCAN+rVV10 single point with band energies, 2 runs (8 atoms, bands at 1 k-point): 9 s (32 k-points) and 12 s (75 k-points) on 4 vCPUs (AMD EPYC).", "HSE06 single point with band energies (8 atoms, 75 k-points, bands at 4 k-points): 33 s on 16 vCPUs (AMD EPYC).", "HSE06 single point (24 atoms, 4 k-points, cell with vacuum): 7.8 min on 16 vCPUs (Intel Xeon).", "Together these used 25 vCPU-hours.", "These runs were for 9 cuts of its faces together."]}}